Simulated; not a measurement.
{"formula": "Y2Ru3Rh", "space_group": "R-3m", "property": "Mössbauer parameters", "of": {"nucleus": "99Ru"}, "method": {"name": "r²SCAN", "program": "dft", "known_error": "In our tests its isomer shifts missed 11 measured ones by 0.06 mm/s on average, of a range of 1.9."}, "notes": ["The parameters are for atoms at rest. Velocities are for the γ ray of 89.4 keV. The coupling is eQVzz, for the excited level's tabulated quadrupole moment Q of +231 mb (Stone, IAEA, INDC(NDS)-0833, 2021).", "The isomer shift is against Ru metal, from the density at the nucleus by a straight line that is fitted to the measured shifts of 11 sites. Four of those are complex ions, which we calculated in salts of our own choice. We haven't compared this nucleus's calculated couplings with measured ones."], "structure": {"cell": {"a": 5.196, "c": 13.575}, "sites": [["Y", "6c", 0, 0, 0.3782], ["Ru", "9d", 0.5, 0, 0.5], ["Rh", "3a", 0, 0, 0]], "relaxed_in": "r²SCAN", "starting_structure": "a calculated one from the Alexandria database"}, "values": {"sites": {"Ru": {"isomer_shift_mm_per_s": 0.17, "quadrupole_coupling_mm_per_s": 0.27, "Vzz_1e21_V_per_m2": 3.49, "asymmetry": 0.59, "Vzz_axis": "at 45° to its shortest bond (to Ru)"}}}, "ground_state": {"method": "r²SCAN", "program": "dft", "energy_above_hull_meV_per_atom": 26, "magnetic_order": "none"}, "notes_on_the_results": {"notes": ["By Löwdin's projections, Ru's d orbitals hold 7.30 electrons, and dxy + dx²−y² − (dxz + dyz)/2 − dz² is +0.11, with z along the axis of Vzz. These counts move charge from anions to cations, so they compare only between sites with like neighbours, and to about 0.03 electron. A positive imbalance makes Vzz more positive, but uneven p orbitals, which aren't counted, often outweigh it."]}, "run_times": {"this_property": ["r²SCAN single point with electric field gradients (6 atoms, 16×16×16 k-mesh): 15 s on 16 vCPUs (AMD EPYC).", "r²SCAN single point with electric field gradients (6 atoms, 12×12×12 k-mesh): 18 s on 4 vCPUs (AMD EPYC).", "r²SCAN single point (6 atoms, 1,024 k-points): 17 s on 4 vCPUs (AMD EPYC).", "Together these used 6.3 vCPU-minutes."]}}